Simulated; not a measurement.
{"formula": "NbCrRu", "space_group": "Amm2", "property": "magnetic ground state among collinear orders", "method": {"name": "r²SCAN", "program": "dft", "known_error": "On metals of V to Ni other than oxides and halides in our tests, it told rightly whether a magnet has a net moment or is an antiferromagnet in 82 of 96, made strong magnets' net moments 14% too large on average, and gave moments to 13 of 22 that have no magnetic order. Its competing phases and elements may have used any of our builds. Put on one zero, their energies agreed within 0.13 meV per atom in nine of ten, but about one magnetic run in fifty ended in another state."}, "notes": ["The moments are spins alone, and a site's is that within a sphere whose radius is about 0.4 of its atom's shortest bond.", "A label such as Nb1 counts that element's sites, in the structure's order.", "r²SCAN puts the magnetic metals Cr, Fe and Co too low in energy beside many of their compounds, so one that has been made can seem unstable, most of all where that element is among its competing phases.", "Plain r²SCAN's moments in the antiferromagnetic metals that we tested were about right where the measured ones are large, but 1 to 2 μB too high where those are about 2 μB or less. Plain r²SCAN also gives moments, small or large, to many metals that have no magnetic order."], "caution": "Some of these results are doubtful; see the notes after them.", "values": {"magnetic_order": "antiferromagnetic", "kind_of_order_is_decided_in_this_method": true, "net_moment_μB_per_formula_unit": 0.0, "site_moments_μB": {"Nb1": [0.14, -0.14, 0.08, -0.08], "Nb2": [0.08, -0.08], "Cr1": [1.66, -1.66], "Cr2": [1.21, -1.21], "Cr3": [1.61, -1.61], "Ru1": [0.03, -0.03], "Ru2": [0.07, -0.07]}, "list_of_orders": [{"order": "the ground state's order (spins opposed in all of the Cr1–Cr3 pairs at 2.32 Å, all at 2.58 Å and half of the Cr2–Cr3 pairs at 4.41 Å)", "energy_meV_per_magnetic_atom": -9.1}, {"order": "spins opposed in all of the Cr1–Cr3 pairs at 2.32 Å, all at 2.58 Å and all of the Cr2–Cr3 pairs at 4.41 Å", "energy_meV_per_magnetic_atom": -1.7}, {"order": "spins opposed in all of the Cr1–Cr3 pairs at 2.32 Å, all at 2.58 Å and none of the Cr2–Cr3 pairs at 4.41 Å", "energy_meV_per_magnetic_atom": 0}]}, "structure": {"cell": {"a": 8.296, "b": 5.109, "c": 8.362}, "sites": [["Nb", "4c", 0.1807, 0, 0], ["Nb", "4c", 0.3122, 0, 0.3331], ["Cr", "2a", 0, 0, 0.4906], ["Cr", "2b", 0.5, 0, 0.8357], ["Cr", "4d", 0, 0.242, 0.255], ["Ru", "4c", 0.2481, 0, 0.672], ["Ru", "4e", 0.5, 0.2436, 0.0749]], "relaxed_in": "r²SCAN", "starting_structure": "a calculated one from the Alexandria database"}, "ground_state": {"method": "r²SCAN", "program": "dft", "energy_above_hull_meV_per_atom": 168}, "notes_on_the_results": {"notes": ["By their coarse meshes of k-points, the list's energies can be several meV off.", "Spins are opposed in all of the Cr1–Cr3 pairs at 2.33 Å and in none of the Cr3–Cr3 pairs at 2.47 Å.", "This is the lowest state found from 20 collinear starts. The list's distances and energies, per Cr, are from rougher runs with fewer k-points, on the structure relaxed from parallel spins. With the two compared states relaxed and with the full k-points, this state lies 11.3 meV per Cr below the state that parallel spins led to. Some spins of a parallel start turned over by themselves, so there is no relaxed parallel state to compare with. The list leaves out further states, from +2.4 up.", "In its magnetic order, a distortion shifts atoms by up to 0.02 Å, which is averaged out in the structure that is given."]}}